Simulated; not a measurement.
{"formula": "CaIrF6·2H2O", "space_group": "P2_1/c", "property": "electric field gradients and quadrupole couplings", "method": {"name": "r²SCAN", "program": "dft", "known_error": "These runs use the DFT code's usual PAW data, as the ground state did."}, "notes": ["The gradients are for atoms at rest. Vzz is the tensor's principal value of largest size. A coupling is the size of eQVzz/h, for the isotope's tabulated quadrupole moment Q (Stone, IAEA, INDC(NDS)-0833, 2021). A site's number counts its element's sites in the structure's order.", "Spin–orbit coupling is left out, which can move the gradients at and beside Ir. In our tests it moved some heavy elements' by next to nothing, and Bi's in Bi₂Se₃ by over half.", "The gradients are those of the magnetic state, whose order, uneven filling of the orbitals or slight distortion can give a site a gradient or an asymmetry that the structure's symmetry forbids. Where it makes a site's atoms differ, the largest is given. An NQR line leaves out the hyperfine field of that order, which would split it.", "Our tests had no ²H. Where water or a CH₃, NH₃ or NH₄ group turns, a measured coupling is an average, and can be far smaller.", "The gradient at Ir depends on how its open d shell is filled, which spin–orbit coupling, left out here, can change. In our tests on four salts of Fe with nearly degenerate d orbitals, the splittings were mostly 1.6 to 3 times too large.", "The remaining notes are on the crystal's structure and ground state.", "The magnetic orders were compared without spin–orbit coupling, which is strong on Ir, and can change which is lowest.", "r²SCAN can choose the wrong magnetic order, or give one to a crystal that really has none."], "caution": "Some of these results are doubtful; see the notes after them.", "structure": {"cell": {"a": 5.871, "b": 9.421, "c": 11.571, "beta": 110.61}, "sites": [["Ca", "4e", 0.2191, 0.1783, 0.0496], ["Ir", "4e", 0.1355, 0.5395, 0.2322], ["O", "4e", 0.1997, 0.5812, 0.584], ["O", "4e", 0.4613, 0.7054, 0.0097], ["H", "4e", 0.2267, 0.5946, 0.6716], ["H", "4e", 0.3115, 0.6464, 0.5651], ["H", "4e", 0.3465, 0.65, 0.9426], ["H", "4e", 0.5115, 0.6445, 0.0816], ["F", "4e", 0.0011, 0.6707, 0.3193], ["F", "4e", 0.0024, 0.6475, 0.0835], ["F", "4e", 0.1826, 0.5585, 0.8132], ["F", "4e", 0.2715, 0.0663, 0.8833], ["F", "4e", 0.2758, 0.0943, 0.6518], ["F", "4e", 0.4469, 0.6462, 0.2757]], "relaxed_in": "r²SCAN", "starting_structure": "a measured one from the Crystallography Open Database"}, "values": {"sites": {"Ca": {"Vzz_1e21_V_per_m2": 1.14, "asymmetry": 0.36, "isotope": "43Ca", "quadrupole_coupling_size_MHz": 1.13, "highest_NQR_line_MHz": 0.238}, "Ir": {"Vzz_1e21_V_per_m2": -43.1, "asymmetry": 0.01, "Vzz_axis": "towards a neighbouring F", "isotope": "191Ir", "quadrupole_coupling_size_MHz": 851, "highest_NQR_line_MHz": 425}, "O1": {"Vzz_1e21_V_per_m2": -12.8, "asymmetry": 0.83, "isotope": "17O", "quadrupole_coupling_size_MHz": 7.94, "highest_NQR_line_MHz": 2.16}, "O2": {"Vzz_1e21_V_per_m2": -13.7, "asymmetry": 0.84, "isotope": "17O", "quadrupole_coupling_size_MHz": 8.49, "highest_NQR_line_MHz": 2.31}, "H1": {"Vzz_1e21_V_per_m2": 3.47, "asymmetry": 0.11, "isotope": "2H", "quadrupole_coupling_size_MHz": 0.24, "highest_NQR_line_MHz": 0.187}, "H2": {"Vzz_1e21_V_per_m2": 3.4, "asymmetry": 0.12, "isotope": "2H", "quadrupole_coupling_size_MHz": 0.235, "highest_NQR_line_MHz": 0.183}, "H3": {"Vzz_1e21_V_per_m2": 3.33, "asymmetry": 0.13, "isotope": "2H", "quadrupole_coupling_size_MHz": 0.23, "highest_NQR_line_MHz": 0.18}, "H4": {"Vzz_1e21_V_per_m2": 4.03, "asymmetry": 0.11, "isotope": "2H", "quadrupole_coupling_size_MHz": 0.279, "highest_NQR_line_MHz": 0.217}, "F1": {"Vzz_1e21_V_per_m2": 16.3, "asymmetry": 0.38}, "F2": {"Vzz_1e21_V_per_m2": 16.9, "asymmetry": 0.48}, "F3": {"Vzz_1e21_V_per_m2": 17.7, "asymmetry": 0.25}, "F4": {"Vzz_1e21_V_per_m2": 16.3, "asymmetry": 0.3}, "F5": {"Vzz_1e21_V_per_m2": 17.0, "asymmetry": 0.36}, "F6": {"Vzz_1e21_V_per_m2": 17.2, "asymmetry": 0.14}}}, "ground_state": {"method": "r²SCAN", "program": "dft", "energy_above_hull_meV_per_atom": 95, "magnetic_order": "antiferromagnetic", "kind_of_order_is_decided_in_this_method": false}, "notes_on_the_results": {"notes": ["Among the atoms of Ir, Vzz lies along 2 different directions.", "By Löwdin's projections in the DFT code, Ir's d orbitals hold 6.70 electrons, and dxy + dx²−y² − (dxz + dyz)/2 − dz² is −0.68, with z along the axis of Vzz. These counts move charge from anions to cations, so they compare only between sites with like neighbours, and to about 0.03 electron. A positive imbalance makes Vzz more positive, but uneven p orbitals, which aren't counted, often outweigh it.", "The gradient at Ir is less sure than the known error says.", "Where the asymmetry is near 1, Vzz's sign and axis say little.", "The remaining notes are on the crystal's structure and ground state.", "The magnetic order is undecided, since the lowest states are too close to rank with confidence.", "Without a U, the gap in r²SCAN of a compound with moments on an open d shell can be several times too narrow.", "We don't give the band gap with spin–orbit coupling, which is in doubt."]}, "run_times": {"this_property": ["r²SCAN single point with electric field gradients (56 atoms, 72 k-points, spin-polarised): 4.8 min on 16 vCPUs (Intel Xeon).", "r²SCAN single point (56 atoms, 72 k-points, spin-polarised): 4.5 min on 16 vCPUs (AMD EPYC).", "Together these used 2.5 vCPU-hours."]}}